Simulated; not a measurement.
{"formula": "Fr2LiYbCl6", "space_group": "Fm-3m", "property": "electric field gradients and quadrupole couplings", "method": {"name": "r²SCAN+rVV10", "program": "dft", "known_error": "In our tests on 74 crystals, none a known magnet or with a U, 83 quadrupole couplings lay typically 10% from the measured ones, but small ones can be far off, and in four salts with nearly degenerate d orbitals Fe's Mössbauer splittings were mostly 1.6 to 3 times too large."}, "notes": ["The gradients are for atoms at rest. Vzz is the tensor's principal value of largest size. A coupling is the size of eQVzz/h, for the isotope's tabulated quadrupole moment Q (Stone, IAEA, INDC(NDS)-0833, 2021).", "Spin–orbit coupling is left out, which can move the gradients at and beside Yb. In our tests it moved some heavy elements' by next to nothing, and Bi's in Bi₂Se₃ by over half.", "We haven't compared a gradient at Fr with measurement, so the known error doesn't cover it.", "The gradients are those of the magnetic state, whose order, uneven filling of the orbitals or slight distortion can give a site a gradient or an asymmetry that the structure's symmetry forbids. Where it makes a site's atoms differ, the largest is given. An NQR line leaves out the hyperfine field of that order, which would split it.", "The remaining notes are on the crystal's structure and ground state.", "Nearly all the compounds of Fr from which the hull is built are copies of like elements' compounds, so a missing competing phase is likelier than usual.", "r²SCAN binds trivalent Yb too weakly, by about 0.6 eV for each Yb atom beyond its usual error, and divalent YbCl₂ by 0.4, in our tests against measurement. It also puts Yb's filled 4f levels too high, which narrows the gap of a compound of divalent Yb or closes it.", "Beside the open 4f shell of trivalent Ce, Eu or Yb, the gap in r²SCAN+rVV10 usually opens at the 4f levels, and was 4 to 8 times too narrow in our tests on five oxides.", "r²SCAN+rVV10 can choose the wrong magnetic order, or give one to a crystal that really has none."], "caution": "The crystal's structure or ground state is in some doubt; see the notes after the results.", "values": {"sites": {"Fr": {"Vzz_1e21_V_per_m2": -0.2, "asymmetry": 0.0}, "Li": {"Vzz_1e21_V_per_m2": 0.0}, "Yb": {"Vzz_1e21_V_per_m2": null}, "Cl": {"Vzz_1e21_V_per_m2": 5.46, "asymmetry": 0.13, "Vzz_axis": "along its bonds to Li and Yb", "isotope": "35Cl", "quadrupole_coupling_size_MHz": 10.8, "highest_NQR_line_MHz": 5.41}}}, "structure": {"cell": {"a": 10.408}, "sites": [["Fr", "8c", 0.25, 0.25, 0.25], ["Li", "4a", 0, 0, 0], ["Yb", "4b", 0.5, 0.5, 0.5], ["Cl", "24e", 0.2505, 0, 0]], "relaxed_in": "r²SCAN+rVV10", "starting_structure": "a guess, made by putting other elements into another crystal's structure, with its cell estimated from like compounds, by learned potentials and a fit to DFT's volumes"}, "ground_state": {"method": "r²SCAN+rVV10", "program": "dft", "energy_above_hull_meV_per_atom": 0, "magnetic_order": "ferromagnetic", "kind_of_order_is_decided_in_this_method": false}, "notes_on_the_results": {"notes": ["In 10²¹ V/m², Vzz comes out as −1.57 (asymmetry 0.00) at Yb. That isn't given as a value, since the f shell may be partly filled, and this calculation can't be relied on for which of its orbitals are filled.", "Among the atoms of Cl, Vzz lies along 3 different directions.", "By Löwdin's projections, Cl's p orbital along the axis of Vzz holds 1.82 electrons, and the two across it 1.89 each on average. These counts move charge from anions to cations, so they compare only between sites with like neighbours, and to about 0.03 electron. In our tests an imbalance of under 0.2 electron followed the gradient poorly.", "The remaining notes are on the crystal's structure and ground state.", "The magnetic order is undecided, since the states that were compared may fill their orbitals differently.", "A distortion to a lower symmetry strains the crystal by up to 0.5%, which is averaged out in the structure that is given."]}, "run_times": {"this_property": ["r²SCAN+rVV10 single point with electric field gradients (10 atoms, 5×5×5 k-mesh, spin-polarised): 82 s on 4 vCPUs (Intel Xeon).", "r²SCAN+rVV10 single point (10 atoms, 5×5×5 k-mesh, spin-polarised): 88 s on 4 vCPUs (Intel Xeon).", "Together these used 11 vCPU-minutes."]}}